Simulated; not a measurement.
{"formula": "Co6ZnIn5", "space_group": "Cmmm", "property": "relaxed structure and formation energy", "method": {"name": "r²SCAN", "program": "dft", "known_error": "On magnetic metals in our tests, it missed measured formation enthalpies by 0.08 eV per atom and volumes by 2% on average. Its competing phases and elements may have used any of our builds. Put on one zero, their energies agreed within 0.13 meV per atom in nine of ten, but about one magnetic run in fifty ended in another state."}, "notes": ["A learned potential took the relaxation's first steps, and DFT finished it. No distortion of lower symmetry was looked for, except any that an order of spins or orbitals brings, so the crystal may be unstable against one.", "The hull is built from a list of measured and predicted phases of these elements, in the same method. Most of those were relaxed by a learned potential and then loosely by DFT, which in a few left the potential's cell as it was.", "In our tests the cohesive energies of 22 transition metals missed by 0.4 eV per atom on average, and a compound carries its elements' errors in proportion.", "The states at the Fermi level are averaged over about 0.1 eV.", "A label such as Co1 counts that element's sites, in the structure's order.", "Our list of phases has no other structure of this formula, so none was compared.", "r²SCAN puts the magnetic metals Cr, Fe and Co too low in energy beside many of their compounds, so one that has been made can seem unstable, most of all where that element is among its competing phases. In our tests, the formation energies of CoSb, Co₂P, Zr₂Co, HfCo₂, FeGe, FeSi and Cr₃Si lay about 0.1 to 0.2 eV per atom above measured ones, but those of Pt's alloys with Cr or Fe (CrPt₃, FePt, FePt₃ and Fe₃Pt) lay about as far below.", "r²SCAN can give a metal moments that are too large, or that the real one lacks, and can choose the wrong order."], "values": {"formation_energy_eV_per_atom": 0.171, "energy_above_hull_meV_per_atom": 198, "cohesive_energy_eV_per_atom": 3.31, "band_gap_eV": 0.0, "states_at_fermi_level_per_eV_per_atom": 0.35, "unenhanced_sommerfeld_coefficient_mJ_per_K2_per_mol_of_atoms": 0.83, "density_g_per_cm3": 9.29, "volume_Å3_per_atom": 14.8, "magnetic_order": "antiferromagnetic", "kind_of_order_is_decided_in_this_method": true, "net_moment_μB_per_formula_unit": 0.0, "dimensions_of_bonding": 3, "is_polar": false, "nearest_neighbours_Å": {"Co–Zn": 2.62, "Co–In": 2.63}, "neighbours": {"Co1": "6 In (2 at 2.63, 2 at 2.70 and 2 at 2.72 Å), 2 Zn at 2.65 Å and 5 Co (4 at 3.02 and 1 at 3.10 Å)", "Co2": "1 Zn at 2.62 Å, 7 In at 2.66 to 2.72 Å and 5 Co (2 at 3.02 and 3 at 3.11 Å)", "Zn": "8 Co (4 at 2.62 and 4 at 2.65 Å) and 4 In at 3.03 Å", "In1": "8 Co (4 at 2.67 and 4 at 2.70 Å) and 4 In at 3.06 Å", "In2": "8 Co (2 at 2.63, 4 at 2.66 and 2 at 2.72 Å), 2 Zn at 3.03 Å and 4 In (2 at 3.09 and 2 at 3.18 Å)", "In3": "8 Co (4 at 2.70 and 4 at 2.72 Å) and 4 In (2 at 3.03 and 2 at 3.06 Å)"}, "lowest_mixture_of_other_formulas": [{"formula": "Co2ZnIn5", "space_group": "P4_2/m", "share_of_atoms": 0.667, "formation_energy_eV_per_atom": -0.041, "structure_is_from": "OQMD"}, {"formula": "Co", "share_of_atoms": 0.333}], "energy_above_that_mixture_meV_per_atom": 198}, "structure": {"cell": {"a": 4.312, "b": 12.947, "c": 6.361}, "sites": [["Co", "4k", 0, 0, 0.2433], ["Co", "8n", 0, 0.3367, 0.2445], ["Zn", "2b", 0.5, 0, 0], ["In", "2c", 0.5, 0, 0.5], ["In", "4i", 0, 0.1643, 0], ["In", "4j", 0, 0.1679, 0.5]], "relaxed_in": "r²SCAN", "before_relaxation": {"source": "a guess, made by putting other elements into a known structure and scaling its cell", "space_group": "Cmmm", "cell": {"a": 4.302, "b": 12.881, "c": 6.096}, "sites": [["Co", "4k", 0, 0, 0.246], ["Co", "8n", 0, 0.3354, 0.2463], ["Zn", "2b", 0.5, 0, 0], ["In", "2c", 0.5, 0, 0.5], ["In", "4i", 0, 0.1645, 0], ["In", "4j", 0, 0.1673, 0.5]]}}, "notes_on_the_results": {"notes": ["The formation energy is relative to ferromagnetic fcc Co (lower in r²SCAN than its usual form), hcp Zn and tetragonal In."]}, "run_times": {"relaxation_and_ground_state": ["The learned potential PET-OMat, first guess at the structure, which DFT may not use (12 atoms): 7 s on 4 vCPUs (AMD EPYC).", "r²SCAN single point, 2 runs (12 atoms): 14 s (270 k-points, light settings) and 16 s (48 k-points, spin-polarised) on 4 vCPUs (AMD EPYC).", "r²SCAN single point, 42 runs (spin-polarised): from 10 s to 1.7 min (both of those: 12 atoms, 270 k-points, light settings) on 16 vCPUs, summing to 17 min.", "r²SCAN relaxation, 5 runs (spin-polarised): from 18 s (12 atoms, 216 k-points, 5 steps) to 49 s (24 atoms, 120 k-points, 6 steps) on 16 vCPUs (AMD EPYC), summing to 2.6 min.", "r²SCAN single point with band energies (24 atoms, 240 k-points, bands at 138 k-points, spin-polarised): 96 s on 16 vCPUs (AMD EPYC).", "Together these used 5.7 vCPU-hours."]}}